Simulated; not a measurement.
{"formula": "Ni2HfAl", "space_group": "Fm-3m", "property": "relaxed structure and ground state", "method": {"name": "PBEsol", "program": "dft", "in_general": "The crystal is relaxed with density functional theory in a plane-wave PAW code, using PBEsol, a GGA functional, with spin. DFT starts from a learned potential's guess (PET-MAD or PET-OMat) where that lies near the starting structure, and from the starting structure too where the guess goes far. A few collinear magnetic orders are tried wherever a moment survives, and the relaxation keeps the starting symmetry unless such an order lowers it. All this is at 0 K, for perfectly ordered crystals, without zero-point energy, spin–orbit coupling, a Hubbard U or long-range dispersion forces."}, "structure": {"cell": {"a": 6.023}, "sites": [["Ni", "8c", 0.25, 0.25, 0.25], ["Hf", "4a", 0, 0, 0], ["Al", "4b", 0.5, 0.5, 0.5]], "relaxed_in": "PBEsol", "starting_structure": "a calculated one from the Materials Project", "before_relaxation": {"space_group": "Fm-3m", "cell": {"a": 6.03}, "sites": [["Ni", "8c", 0.25, 0.25, 0.25], ["Hf", "4a", 0, 0, 0], ["Al", "4b", 0.5, 0.5, 0.5]]}}, "values": {"volume_Å3_per_atom": 13.65, "density_g_per_cm3": 9.82, "formation_energy_eV_per_atom": -0.639, "band_gap_eV": 0.0, "magnetic_order": "none"}, "notes_on_the_results": {"notes": ["Relaxed Ni₂HfAl: space group Fm-3m, 4 atoms in the primitive cell, 13.65 Å³ per atom, 9.82 g/cm³", "Neighbours: Ni has 4 Al at 2.61 Å, 4 Hf at 2.61 Å and 6 Ni at 3.01 Å. Hf has 8 Ni at 2.61 Å and 6 Al at 3.01 Å. Al has 8 Ni at 2.61 Å and 6 Hf at 3.01 Å.", "Formation energy: −0.639 eV per atom, from ferromagnetic fcc Ni (space group Fm-3m), hcp Hf (space group P6_3/mmc) and fcc Al (space group Fm-3m).", "Magnetism: no moments. No lower state came from starting with parallel or opposed spins.", "Band gap (PBEsol): none, so it is a metal. The density of states at the Fermi level, averaged over about 0.1 eV, is 0.70 per eV per atom."]}, "run_times": {"this_calculation": ["PBEsol single point, 15 runs: from 2 s (4 atoms, 8×8×8 k-mesh, spin-polarised, light settings) to 7 s (8 atoms, 256 k-points, spin-polarised, light settings) on 4 vCPUs (AMD EPYC), summing to 59 s.", "PBEsol relaxation, 2 runs (4 atoms): 4 s (9×9×9 k-mesh, 5 steps) and 7 s (16×16×16 k-mesh, 4 steps) on 4 vCPUs (AMD EPYC).", "PBEsol single point with band energies (4 atoms, 9×9×9 k-mesh, bands at 145 k-points): 5 s on 4 vCPUs (AMD EPYC).", "Together these used 5.0 vCPU-minutes."]}}